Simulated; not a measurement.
{"formula": "Y4Ru3Pt", "space_group": "P4/mmm", "property": "Bader charges", "method": {"name": "r²SCAN, with Bader's analysis of the density", "program": "our DFT code", "known_error": "In our tests on over 100 crystals, our DFT code's and VASP's mean charges of an element differed by 0.01 e in the median, and by about 0.3 e at most, in perchlorates, where our DFT code's match a calculation with all the electrons."}, "notes": ["Sites are numbered by element in the order of the structure's list, and are given only where an element's atoms differ by 0.05 e or more.", "A Bader charge is not an oxidation state: in a salt it's usually smaller, and in an alloy it also counts how the atoms share the space.", "Our own script averages the atoms' charges, and gives any maximum of the density on a bond between two like atoms of a non-metal or metalloid to those atoms.", "Electrons between the atoms, as in an electride, count as an atom's unless the density has a maximum there.", "The values leave out spin–orbit coupling."], "values": {"mean_charges_e": {"Y": 1.57, "Ru": -1.49, "Pt": -1.8}, "charges_of_unlike_sites_e": {"Ru1": -1.59, "Ru2": -1.36, "Ru3": -1.52}, "mean_basin_volumes_Å3": {"Y": 14.3, "Ru": 24.9, "Pt": 27.1}}, "structure": {"cell": {"a": 4.823, "c": 6.827}, "sites": [["Y", "4i", 0, 0.5, 0.2458], ["Ru", "1a", 0, 0, 0], ["Ru", "1b", 0, 0, 0.5], ["Ru", "1c", 0.5, 0.5, 0], ["Pt", "1d", 0.5, 0.5, 0.5]], "relaxed_in": "r²SCAN", "starting_structure": "a calculated one from the Alexandria database"}, "ground_state": {"method": "r²SCAN", "program": "our DFT code", "energy_above_hull_meV_per_atom": 21, "magnetic_order": "none"}, "notes_on_the_results": {"notes": ["The remaining notes are on the crystal's structure and ground state.", "Another structure of this formula, one built by analogy with a form of Ru₃PtGa₄, in space group Pmmm, lies 6 meV per atom below the crystal."]}, "run_times": {"this_property": ["Our DFT code, r²SCAN single point with Bader charges (8 atoms, 500 k-points): 27 s on 4 vCPUs (Intel Xeon)."]}}